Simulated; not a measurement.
{"formula": "Cu6GeWS8", "space_group": "P6_3mc", "property": "surface energy and band edges", "of": {"face": "(1 0 -1 1)", "terminations": ["half a plane of S, with Cu at 0.90 Å beneath it as cut", "half a plane of S, with 4 S at 0.52 Å beneath it as cut"]}, "method": {"name": "r²SCAN on a slab", "program": "dft"}, "notes": ["The cut leaves half of one plane on each side, and a face that ends in a whole plane can have very different values.", "The cut breaks 7.6 Cu–S (2.28 to 2.32 Å) and 1.0 Ge–S (2.27 Å) bonds per nm², besides 1.0 Cu–W (2.71 Å) contacts, for the two new faces together.", "The slab's two sides differ, so its energy and stress are their means, and any pair of numbers is in the order of the terminations.", "The slab is bare and stoichiometric. A learned potential (PET-OMat) chose its cut.", "The values leave out spin–orbit coupling.", "The remaining notes are on the crystal's structure and ground state.", "r²SCAN puts Cu's and Ag's filled d levels too high, so such a compound's gap is typically 0.6 to 1.1 eV too narrow, and can close."], "caution": "Some of these results are doubtful; see the notes after them.", "values": {"mean_surface_energy_J_per_m2": null, "ionisation_energy_eV": null, "electron_affinity_eV": null}, "structure": {"cell": {"a": 7.516, "c": 12.354}, "sites": [["Cu", "6c", 0.1615, 0.8385, 0], ["Cu", "6c", 0.4968, 0.5032, 0.2487], ["Ge", "2a", 0, 0, 0.2471], ["W", "2b", "1/3", "2/3", 0.8762], ["S", "2a", 0, 0, 0.429], ["S", "2b", "1/3", "2/3", 0.6938], ["S", "6c", 0.164, 0.836, 0.1851], ["S", "6c", 0.4969, 0.5031, 0.9363]], "relaxed_in": "r²SCAN", "starting_structure": "a measured one from the Crystallography Open Database", "slab": {"atoms": 192, "thickness_A": 17.3, "surface_cell": {"a": 14.46, "b": 15.03, "gamma": 105.1}}}, "ground_state": {"method": "r²SCAN", "program": "dft", "energy_above_hull_meV_per_atom": 0, "magnetic_order": "none"}, "notes_on_the_results": {"notes": ["As cut, the slab has an electric field inside, from a polar cut or from charge that passes between its sides, and it wasn't relaxed. Another termination of this face needn't have one. Such a field tilts a slab's levels, and makes its energy depend on its thickness. So its figures are unreliable, and none is given as a value."], "on_the_method": {"known_error": "None applies, since it gives no value."}}, "run_times": {"this_property": ["The learned potential PET-OMat, first guess at the structure, which DFT may not use (32 atoms): 10 s on 4 vCPUs (Intel Xeon).", "The learned potential PET-OMat, screening and relaxations of candidate slabs, 7 runs: from 11 s (at most 128 atoms) to 12 min (at most 128 atoms, 10 faces) on 16 vCPUs, summing to 26 min.", "r²SCAN relaxation in a fixed cell, 5 runs (cell with vacuum): from 33 s (64 atoms, 6 k-points, 5 steps) to 3.5 min (96 atoms, 9 k-points, 6 steps) on 16 vCPUs, summing to 8.8 min.", "r²SCAN single point (160 atoms, 4 k-points, cell with vacuum): 8 s on one H100 GPU.", "r²SCAN single point, 9 runs: from 15 s (32 atoms, 18 k-points) to 3.5 min (32 atoms, 384 k-points) on 4 vCPUs, summing to 13 min.", "r²SCAN single point, 11 runs: from 19 s (64 atoms, 6 k-points, cell with vacuum) to 9.6 min (96 atoms, 32 k-points, cell with vacuum) on 16 vCPUs, summing to 29 min.", "r²SCAN single point (192 atoms, 16 k-points, cell with vacuum): 12 min on 32 vCPUs (Intel Xeon).", "r²SCAN single point with band energies, 2 runs (96 atoms, cell with vacuum): 2.2 min (6 k-points, bands at 14 k-points) and 2.5 min (8 k-points, bands at 15 k-points) on 16 vCPUs (AMD EPYC).", "r²SCAN single point with band energies, 2 runs (32 atoms, bands at 1 k-point): 23 s (18 k-points) and 34 s (48 k-points) on 4 vCPUs (Intel Xeon).", "HSE06 single point with band energies (32 atoms, 48 k-points, bands at 1 k-point): 5.6 min on 32 vCPUs (Intel Xeon).", "HSE06 single point, 2 runs (64 atoms, cell with vacuum): 49 s (2 k-points) and 5.1 min (9 k-points) on 16 vCPUs (AMD EPYC).", "Together these used 30 vCPU-hours and 8 s of an H100.", "These runs were for 5 cuts of its faces together."]}}